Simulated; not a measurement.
{"formula": "Tl4ZnCl6", "space_group": "Cc", "property": "electric field gradients and quadrupole couplings", "method": {"name": "r²SCAN+rVV10", "program": "dft", "known_error": "In our tests on 74 crystals, 83 quadrupole couplings of various elements lay typically 10% from the measured ones, and within 25% four times in five, though small ones can be far off."}, "notes": ["The gradients are for atoms at rest. Vzz is the tensor's principal value of largest size. A coupling is the size of eQVzz/h, for the isotope's tabulated quadrupole moment Q (Stone, IAEA, INDC(NDS)-0833, 2021). A site's number counts its element's sites in the structure's order.", "Spin–orbit coupling is left out, which can move the gradients at and beside Tl. In our tests it moved some heavy elements' by next to nothing, and Bi's in Bi₂Se₃ by over half.", "We haven't compared a gradient at Tl1, Tl2, Tl3 and Tl4 with measurement, so the known error doesn't cover it.", "The remaining notes are on the crystal's structure and ground state.", "Without spin–orbit coupling, the gap in r²SCAN+rVV10 of a halide of Tl or Pb is typically about 10% too narrow.", "With spin–orbit coupling a gap in r²SCAN+rVV10 is usually too narrow, so it needn't be nearer the real one than the gap without."], "caution": "Some of these results are doubtful; see the notes after them.", "values": {"sites": {"Tl1": {"Vzz_1e21_V_per_m2": 4.56, "asymmetry": 0.73}, "Tl2": {"Vzz_1e21_V_per_m2": 8.92, "asymmetry": 0.91}, "Tl3": {"Vzz_1e21_V_per_m2": 5.75, "asymmetry": 0.69}, "Tl4": {"Vzz_1e21_V_per_m2": 8.49, "asymmetry": 0.97}, "Zn": {"Vzz_1e21_V_per_m2": -0.59, "asymmetry": 0.78, "isotope": "67Zn", "quadrupole_coupling_size_MHz": 1.75, "highest_NQR_line_MHz": 0.48}, "Cl1": {"Vzz_1e21_V_per_m2": -1.96, "asymmetry": 0.66, "Vzz_axis": "at 66° to its shortest bond (to Tl)", "isotope": "35Cl", "quadrupole_coupling_size_MHz": 3.86, "highest_NQR_line_MHz": 2.07}, "Cl2": {"Vzz_1e21_V_per_m2": 9.21, "asymmetry": 0.2, "Vzz_axis": "towards a neighbouring Zn", "isotope": "35Cl", "quadrupole_coupling_size_MHz": 18.2, "highest_NQR_line_MHz": 9.16}, "Cl3": {"Vzz_1e21_V_per_m2": 3.85, "asymmetry": 0.86, "Vzz_axis": "towards a neighbouring Tl", "isotope": "35Cl", "quadrupole_coupling_size_MHz": 7.61, "highest_NQR_line_MHz": 4.25}, "Cl4": {"Vzz_1e21_V_per_m2": 9.79, "asymmetry": 0.07, "Vzz_axis": "towards a neighbouring Zn", "isotope": "35Cl", "quadrupole_coupling_size_MHz": 19.3, "highest_NQR_line_MHz": 9.68}, "Cl5": {"Vzz_1e21_V_per_m2": 9.77, "asymmetry": 0.25, "Vzz_axis": "towards a neighbouring Zn", "isotope": "35Cl", "quadrupole_coupling_size_MHz": 19.3, "highest_NQR_line_MHz": 9.76}, "Cl6": {"Vzz_1e21_V_per_m2": 7.91, "asymmetry": 0.34, "Vzz_axis": "towards a neighbouring Zn", "isotope": "35Cl", "quadrupole_coupling_size_MHz": 15.6, "highest_NQR_line_MHz": 7.96}}}, "structure": {"cell": {"a": 16.603, "b": 6.412, "c": 12.339, "beta": 106.72}, "sites": [["Tl", "4a", 0, 0.0814, 0], ["Tl", "4a", 0.0582, 0.3896, 0.329], ["Tl", "4a", 0.1891, 0.1604, 0.7283], ["Tl", "4a", 0.3185, 0.2822, 0.1686], ["Zn", "4a", 0.3047, 0.1968, 0.4893], ["Cl", "4a", 0.0129, 0.1673, 0.7554], ["Cl", "4a", 0.1858, 0.0179, 0.472], ["Cl", "4a", 0.1222, 0.4221, 0.1169], ["Cl", "4a", 0.2809, 0.5108, 0.404], ["Cl", "4a", 0.3944, 0.0149, 0.4203], ["Cl", "4a", 0.3711, 0.2509, 0.6741]], "relaxed_in": "r²SCAN+rVV10", "starting_structure": "a calculated one from the Alexandria database"}, "ground_state": {"method": "r²SCAN+rVV10", "program": "dft", "energy_above_hull_meV_per_atom": 40, "magnetic_order": "none"}, "notes_on_the_results": {"notes": ["By Löwdin's projections, Cl2's p orbital along the axis of Vzz holds 1.78 electrons, and the two across it 1.87 each on average; Cl4's p orbital along the axis of Vzz holds 1.77 electrons, and the two across it 1.89 each on average; Cl5's p orbital along the axis of Vzz holds 1.78 electrons, and the two across it 1.88 each on average. These counts move charge from anions to cations, so they compare only between sites with like neighbours, and to about 0.03 electron. In our tests an imbalance of under 0.2 electron followed the gradient poorly.", "Where the asymmetry is near 1, Vzz's sign and axis say little.", "The remaining notes are on the crystal's structure and ground state.", "The crystal's relaxation moved far from the starting structure."]}, "run_times": {"this_property": ["r²SCAN+rVV10 single point with electric field gradients (22 atoms, 72 k-points): 28 s on 16 vCPUs (Intel Xeon).", "r²SCAN+rVV10 single point (22 atoms, 72 k-points): 53 s on 16 vCPUs (Intel Xeon).", "Together these used 22 vCPU-minutes."]}}